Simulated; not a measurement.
{"formula": "Gd3NbO7", "space_group": "Cmcm", "property": "pair of antisites", "of": {"defect": "Gd and Nb on each other's sites", "charge": 0}, "method": {"name": "r²SCAN supercell, relaxed in a fixed cell", "program": "dft", "known_error": "It wasn't checked against measurement; in seven tests a larger cell changed it by up to 0.34 eV, and may change it by more where the two atoms aren't neighbours or leave their sites."}, "notes": ["Two nearby atoms of unlike elements, from among Gd and Nb, were exchanged in an antiferromagnetic supercell of 66 atoms that repeats every 10.0 Å, and all atoms were relaxed in the fixed cell.", "Only the neutral defect was calculated, though in a crystal with a gap a charged one may cost less.", "An element's sites are numbered in the order in which the structure lists them.", "The remaining notes are on the crystal's structure and ground state.", "In a wide-gap oxide of Ti, V, Nb, Ta, Mo or W, the gap in r²SCAN is typically 0 to 15% below the measured edge of absorption, by our tests.", "r²SCAN can choose the wrong magnetic order, or give one to a crystal that really has none."], "caution": "The crystal's structure or ground state is in some doubt; see the notes after the results.", "values": {"energy_to_exchange_two_nearby_atoms_eV": 1.34}, "structure": {"cell": {"a": 7.479, "b": 10.616, "c": 7.562}, "sites": [["Gd", "4a", 0, 0, 0], ["Gd", "8g", 0.2325, 0.2678, 0.25], ["Nb", "4b", 0, 0.5, 0], ["O", "4c", 0, 0.1365, 0.25], ["O", "4c", 0, 0.436, 0.25], ["O", "4c", 0, 0.871, 0.25], ["O", "16h", 0.1952, 0.3765, 0.5315]], "relaxed_in": "r²SCAN", "starting_structure": "a calculated one from the Materials Project"}, "ground_state": {"method": "r²SCAN", "program": "dft", "energy_above_hull_meV_per_atom": 0, "magnetic_order": "antiferromagnetic", "kind_of_order_is_decided_in_this_method": false}, "notes_on_the_results": {"notes": ["The cheapest pair is Gd2–Nb (3.56 Å), whose exchange takes 1.34 eV.", "The mean distance to the atoms that were nearest to each site goes from 2.36 to 2.09 Å with Nb on Gd2's site (7 O, which end at 1.95 to 2.44 Å) and from 1.99 to 2.27 Å with Gd on Nb's site (6 O, which end at 2.22 to 2.37 Å). The distances that shorten by 0.4 Å or more, to under 3.6 Å, are 1 Nb–O from 2.49 to 2.04 Å, 1 Gd–O from 4.05 to 2.45 Å, 1 Gd–O from 4.13 to 3.04 Å, 1 O–O from 3.18 to 2.54 Å, 1 O–O from 2.97 to 2.57 Å, 1 O–O from 3.12 to 2.67 Å and 7 more, which may include new bonds. Besides, 2 O move by 0.6 to 1.4 Å.", "The exchanged atoms' moments: Gd +6.8 μB, against +6.8 on its own site. Each is counted in a sphere whose size follows the atom's shortest bond, so part of a change can come from that. The crystal's gap in r²SCAN is 3.22 eV, and the swap leaves no level deep in it, and no free electrons or holes.", "The swap is set against the supercell relaxed without it, which lies 0.13 eV under the undistorted crystal. A learned potential (PET-OMat) gave DFT its first guesses. It finds the crystal itself ready to distort, as DFT does, so it didn't look for other minima, and one may be lower. Also relaxed: Gd2–Nb (3.96 Å), 0.22 eV higher; Gd1–Nb (3.74 Å), 0.87 eV higher.", "The remaining notes are on the crystal's structure and ground state.", "The magnetic order is undecided, since the lowest states are too close to rank with confidence.", "The gap depends on the order: in r²SCAN and on the same k-points, another state, with a net moment of 7.0 μB per formula unit, has a gap that is 0.19 eV narrower."]}, "run_times": {"this_property": ["The learned potential PET-OMat, relaxations of a supercell with an antisite pair (66 atoms, 3 defect positions): 73 s on 16 vCPUs (AMD EPYC).", "r²SCAN relaxation in a fixed cell, 5 runs (66 atoms, 9 k-points, spin-polarised): from 50 s (2 steps) to 2.3 min (11 steps) on 16 vCPUs (AMD EPYC), summing to 8.8 min.", "r²SCAN single point, 12 runs (spin-polarised): from 31 s (22 atoms, 72 k-points) to 2.2 min (66 atoms, 24 k-points) on 16 vCPUs (AMD EPYC), summing to 12 min.", "r²SCAN single point (22 atoms, 3×3×3 k-mesh, spin-polarised): 27 s on 4 vCPUs (AMD EPYC).", "Together these used 5.9 vCPU-hours.", "Its runs, timed or not, include those on the perfect crystal."]}}